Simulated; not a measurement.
{"formula": "CrOBr", "space_group": "Pmmn", "property": "refractive index and optical absorption", "method": {"name": "r²SCAN+U+rVV10 by independent particles, moved to HSE06's gap, without excitons, local fields, phonons or spin–orbit coupling", "program": "dft", "known_error": "We have no test on magnets, and in our tests on 54 other crystals with direct gaps over 1.2 eV, it missed the refractive index measured below the gap by 3% on average."}, "notes": ["In a magnet one shift for all transitions is crude, and those within an ion's own shell, which colour many such crystals, are missing. Local fields would lower the index and the absorption most for light polarised perpendicular to its layers. In our tests on four layered semiconductors, that index less the one within the layers was 0.2 to 0.6 too high, so a large birefringence may be half the real one, and a small one many times too small or of the wrong sign.", "The onsets share the error of HSE06's gap. In our tests on 44 magnetic insulators of 3d metals, HSE06 missed the measured gap, mostly an edge of absorption, by 0.7 eV on average, and was usually too wide.", "Coordinates of k are in the reciprocal axes of the conventional cell.", "The remaining notes are on the crystal's structure and ground state.", "In our tests on oxides, the gap in r²SCAN with a U missed measured ones by 0.5 eV on average, and was about as often too wide as too narrow.", "r²SCAN+U+rVV10 can choose the wrong magnetic order, or give one to a crystal that really has none."], "caution": "The crystal's structure or ground state is in some doubt; see the notes after the results.", "structure": {"origin_choice": 2, "cell": {"a": 3.29, "b": 3.858, "c": 8.224}, "sites": [["Cr", "2a", 0.25, 0.25, 0.1003], ["O", "2b", 0.25, 0.75, 0.0486], ["Br", "2b", 0.25, 0.75, 0.6755]], "relaxed_in": "r²SCAN+U+rVV10 (U = 1 eV on Cr)", "starting_structure": "a measured one from the Crystallography Open Database"}, "values": {"refractive_index_at_long_wavelengths": 2.16, "electronic_permittivity": 4.64, "refractive_index_at_589_nm": 2.25, "refractive_index_at_589_nm_by_polarisation": {"along a": 2.35, "along b": 2.15, "along c": 2.24}, "birefringence_at_long_wavelengths": 0.198, "birefringence_at_589_nm": 0.203, "abbe_number": 15, "onset_of_direct_absorption_at_1_per_μm_eV": 3.03, "onset_above_band_gap_eV": 0.26, "onset_of_direct_absorption_at_10_per_μm_eV": 3.7, "direct_absorption_at_589_nm_per_μm": 0, "efficiency_of_an_ideal_solar_cell_0.5_μm_thick_by_direct_absorption_percent": 3.7}, "ground_state": {"method": "r²SCAN+U+rVV10", "program": "dft", "energy_above_hull_meV_per_atom": 59, "magnetic_order": "ferromagnetic", "kind_of_order_is_decided_in_this_method": false}, "notes_on_the_results": {"notes": ["Every transition is moved up by 1.20 eV, which makes the least direct gap 3.00 eV, as in HSE06. The band gap in HSE06 is 2.77 eV, and without phonons nothing is absorbed between the two.", "The transition across r²SCAN+U+rVV10's least direct gap, at a point near k = (0.25, 0, 0.5), is weak: its Kane energy 2|p|²/m is 0.23 eV, as a mean over polarisations (0.00 along a, 0.69 along b and 0.00 along c). The first transition at that point whose mean Kane energy is 1 eV or more lies 0.94 eV higher.", "Some polarisation reaches 1 per μm at 3.00 eV, and at 3.71 eV all of them do, a spread of 0.71 eV. By axis, it is first reached at 3.62 eV along a, 3.00 eV along b and 3.71 eV along c.", "Up to 10 eV, the mean ε₂, smoothed, has peaks of 0.51 at 3.2 eV, 3.2 at 4.8 eV and 5.9 at 6.3 eV.", "Sunlight (AM1.5G) offers 3.4 mA/cm² above the band gap of 2.77 eV, of which a film 500 nm thick on a mirror, with no reflection at its front, absorbs 1.7 by direct transitions. With only the radiative loss of a perfect absorber with that gap, a film's efficiency would be 3.7%.", "The remaining notes are on the crystal's structure and ground state.", "The magnetic order is undecided, since the lowest states are too close to rank with confidence.", "The gap depends on the order: in r²SCAN+U+rVV10 and on the same k-points, another state, with opposed spins and no net moment, has a gap that is 0.16 eV wider."]}, "run_times": {"this_property": ["HSE06 single point with band energies (6 atoms, 64 k-points, bands at 2 k-points, spin-polarised): 15 s on 16 vCPUs (AMD EPYC).", "r²SCAN+U+rVV10 single point with independent-particle optics, 2 runs (6 atoms, 448 k-points, spin-polarised): 51 s (1 k-point for the optics, 20 empty bands) and 5.8 min (32 empty bands) on 4 vCPUs (AMD EPYC).", "Together these used 31 vCPU-minutes."]}}